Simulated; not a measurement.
{"formula": "MgTa2N4", "space_group": "Cmcm", "property": "relaxed structure and formation energy", "method": {"name": "r²SCAN", "program": "dft", "known_error": "On compounds other than oxides and halides in our tests, it missed measured formation enthalpies by 0.06 eV per atom and volumes by 1.6% on average. Its competing phases and elements may have used one too. Put on one zero, their energies agreed within 0.13 meV per atom in nine of ten, but about one magnetic run in fifty ended in another state."}, "notes": ["The values with spin–orbit coupling rest on a further run, with no atom moved. All the others leave it out.", "The hull is built from a list of measured and predicted phases of these elements, in the same method. Most of those were relaxed by a learned potential and then loosely by DFT, which in a few left the potential's cell as it was.", "In our tests the cohesive energies of 22 transition metals missed by 0.4 eV per atom on average, and a compound carries its elements' errors in proportion.", "A label such as N1 counts that element's sites, in the structure's order.", "The formation energy is relative to hcp Mg, bcc Ta and N₂ molecules.", "Our list of phases has no other structure of this formula, so none was compared."], "caution": "Some of these results are doubtful; see the notes after them.", "structure": {"cell": {"a": 3.017, "b": 9.892, "c": 10.418}, "sites": [["Mg", "4c", 0, 0.1127, 0.25], ["Ta", "8f", 0, 0.3682, 0.0811], ["N", "4a", 0, 0, 0], ["N", "4c", 0, 0.4583, 0.25], ["N", "8f", 0, 0.2631, 0.6142]], "relaxed_in": "r²SCAN", "before_relaxation": {"source": "a calculated one from the Alexandria database", "space_group": "Cmcm", "cell": {"a": 3.035, "b": 9.942, "c": 10.499}, "sites": [["Mg", "4c", 0, 0.1135, 0.25], ["Ta", "8f", 0, 0.3684, 0.0809], ["N", "4a", 0, 0, 0], ["N", "4c", 0, 0.4583, 0.25], ["N", "8f", 0, 0.2636, 0.6145]]}}, "values": {"formation_energy_eV_per_atom": -1.206, "energy_above_hull_meV_per_atom": 89, "cohesive_energy_eV_per_atom": 6.46, "band_gap_eV": 0.78, "gap_is_direct": false, "least_direct_gap_eV": 1.26, "density_g_per_cm3": 9.45, "volume_Å3_per_atom": 11.1, "magnetic_order": "none", "formation_energy_with_spin_orbit_eV_per_atom": -1.202, "band_gap_with_spin_orbit_eV": 0.78, "least_direct_gap_with_spin_orbit_eV": 1.25, "dimensions_of_bonding": 3, "is_polar": false, "nearest_neighbours_Å": {"Ta–N": 1.97, "Mg–N": 2.15}, "neighbours": {"Mg": "8 N (2 at 2.15, 4 at 2.41 and 2 at 2.83 Å, the nearest two 89° apart)", "Ta": "6 N at 1.97 to 2.28 Å, 6 Ta at 3.02 to 3.52 Å and 3 Mg (1 at 3.08 and 2 at 3.35 Å) [TaN₆ octahedron, uneven bonds, angles 82 to 98°]", "N1": "4 Ta at 2.17 Å and 2 Mg at 2.83 Å", "N2": "2 Ta at 1.97 Å and 2 Mg at 2.15 Å", "N3": "3 Ta (2 at 2.02 and 1 at 2.28 Å, the nearest two 97° apart) and 2 Mg at 2.41 Å"}, "shortest_distances_of_other_pairs_Å": {"Mg–Mg": 3.02}, "lowest_mixture_of_other_formulas": [{"formula": "Ta3N5", "space_group": "Cmcm", "share_of_atoms": 0.571, "formation_energy_eV_per_atom": -1.274, "structure_is_from": "the Materials Project"}, {"formula": "Mg2TaN3", "space_group": "C2/m", "share_of_atoms": 0.429, "formation_energy_eV_per_atom": -1.323, "structure_is_by_analogy": true}], "energy_above_that_mixture_meV_per_atom": 89}, "notes_on_the_results": {"notes": ["A learned potential took the relaxation's first steps, and DFT finished it. Its relaxation looked for no distortion of lower symmetry, except any that an order of spins or orbitals brings. A separate calculation of its harmonic phonons, in the same method, gave an imaginary mode. That may mean that the crystal would distort at 0 K. These values are for the structure as given.", "Through its 8 N, Mg shares faces with 2 Mg, edges with 10 Ta, and corners with 2 Mg and 4 Ta. Through its 6 N, Ta shares edges with 5 Mg and 5 Ta, and corners with 2 Mg and 3 Ta (Ta–N–Ta 126 to 180°).", "No moments survive from a start with parallel spins.", "The band gap is indirect, from Γ to the zone-boundary point k = (0, 1, 0). The least direct gap lies at Γ. Here k is in the reciprocal axes of the conventional cell.", "At its size, the gap in r²SCAN is typically 20 to 40% too narrow, by our tests, and can be under half the real one."]}, "run_times": {"relaxation_and_ground_state": ["The learned potential PET-MAD, first guess at the structure, which DFT may not use (14 atoms): 14 s on 4 vCPUs (AMD EPYC).", "r²SCAN single point, 4 runs (14 atoms): from 5 s (80 k-points) to 12 s (320 k-points) on 4 vCPUs (AMD EPYC), summing to 37 s.", "r²SCAN relaxation (14 atoms, 180 k-points, 6 steps): 7 s on 16 vCPUs (AMD EPYC).", "r²SCAN single point with band energies (14 atoms, 180 k-points, bands at 147 k-points): 8 s on 16 vCPUs (AMD EPYC).", "r²SCAN single point with band energies (14 atoms, 180 k-points, bands at 8 k-points): 10 s on 4 vCPUs (AMD EPYC).", "r²SCAN+SOC single point with band energies (14 atoms, 80 k-points, bands at 11 k-points): 7 s on 16 vCPUs (Intel Xeon).", "Together these used 9.9 vCPU-minutes."]}}